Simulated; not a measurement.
{"formula": "PdPt2AuO6", "space_group": "Cmmm", "property": "relaxed structure and formation energy", "method": {"name": "r²SCAN", "program": "our DFT code", "known_error": "On oxides and halides in our tests, it missed measured formation enthalpies by 0.07 eV per atom and volumes by 1% on average. Its competing phases and elements may have used any of our builds. Put on one zero, their energies agreed within 0.13 meV per atom in nine of ten, but about one magnetic run in fifty ended in another state."}, "notes": ["A learned potential took the relaxation's first steps, and DFT finished it. No distortion of lower symmetry was looked for, except any that an order of spins or orbitals brings, so the crystal may be unstable against one.", "The values with spin–orbit coupling rest on a further run, with no atom moved and the spins started along c. All the others leave it out. In our tests on six compounds, our DFT code and VASP differed by 0.01 eV per atom on average in the coupling's effect on the formation energy.", "The hull is built from a list of measured and predicted phases of these elements, in the same method. Most of those were relaxed by a learned potential and then loosely by DFT, which in a few left the potential's cell as it was.", "In our tests the cohesive energies of 22 transition metals missed by 0.4 eV per atom on average, and a compound carries its elements' errors in proportion.", "The states at the Fermi level are averaged over about 0.1 eV.", "A label such as O1 counts that element's sites, in the structure's order.", "The formation energy is relative to fcc Pd (ferromagnetic in r²SCAN, unlike the real metal; the moments lower that metal by about 10 meV per Pd atom), fcc Pt, fcc Au and O₂ molecules.", "Our list of phases has no other structure of this formula, so none was compared.", "Without a U, r²SCAN can turn an insulating oxide or halide with moments into a metal.", "r²SCAN can give a metal moments that are too large, or that the real one lacks, and can choose the wrong order."], "caution": "Some of these results are doubtful; see the notes after them.", "values": {"formation_energy_eV_per_atom": -0.466, "energy_above_hull_meV_per_atom": 60, "cohesive_energy_eV_per_atom": 4.06, "band_gap_eV": 0.0, "states_at_fermi_level_per_eV_per_atom": 0.13, "unenhanced_sommerfeld_coefficient_mJ_per_K2_per_mol_of_atoms": 0.3, "density_g_per_cm3": 11.15, "volume_Å3_per_atom": 11.76, "magnetic_order": "antiferromagnetic", "kind_of_order_is_decided_in_this_method": true, "net_moment_μB_per_formula_unit": 0.0, "formation_energy_with_spin_orbit_eV_per_atom": -0.48, "band_gap_with_spin_orbit_eV": 0.0, "states_at_fermi_level_with_spin_orbit_per_eV_per_atom": 0.11, "dimensions_of_bonding": 3, "is_polar": false, "nearest_neighbours_Å": {"Pd–O": 1.99, "Pt–O": 2.02, "Au–O": 2.28}, "neighbours": {"Pd": "4 O at 1.99 Å [PdO₄ square, angles 87 to 93°]", "Pt": "6 O (4 at 2.02 and 2 at 2.04 Å) [PtO₆ octahedron, angles 78 to 102°]", "Au": "8 O (4 at 2.28 and 4 at 2.58 Å)", "O1": "2 Pt at 2.04 Å (126° apart) and 2 Au at 2.28 Å", "O2": "1 Pd at 1.99 Å, 2 Pt at 2.02 Å and 1 Au at 2.58 Å"}, "shortest_distances_of_other_pairs_Å": {"Pd–Pd": 3.13, "Pt–Pt": 3.13, "Au–Au": 3.13, "Pd–Pt": 3.53, "Pt–Au": 3.53, "Pd–Au": 3.64}, "lowest_mixture_of_other_formulas": [{"formula": "PtO2", "space_group": "Pnnm", "share_of_atoms": 0.6, "formation_energy_eV_per_atom": -0.625, "structure_is_from": "the Materials Project"}, {"formula": "Pd2AuO4", "space_group": "I4_1/a", "share_of_atoms": 0.35, "formation_energy_eV_per_atom": -0.432, "structure_is_by_analogy": true}, {"formula": "Au", "share_of_atoms": 0.05}], "energy_above_that_mixture_meV_per_atom": 60}, "structure": {"cell": {"a": 7.271, "b": 10.331, "c": 3.132}, "sites": [["Pd", "2a", 0, 0, 0], ["Pt", "4f", 0.25, 0.25, 0.5], ["Au", "2b", 0.5, 0, 0], ["O", "4j", 0, 0.3397, 0.5], ["O", "8p", 0.1996, 0.1322, 0]], "relaxed_in": "r²SCAN", "before_relaxation": {"source": "a calculated one from the Open Quantum Materials Database", "space_group": "Cmmm", "cell": {"a": 7.297, "b": 10.354, "c": 3.164}, "sites": [["Pd", "2a", 0, 0, 0], ["Pt", "4f", 0.25, 0.25, 0.5], ["Au", "2b", 0.5, 0, 0], ["O", "4j", 0, 0.3426, 0.5], ["O", "8p", 0.202, 0.1309, 0]]}}, "notes_on_the_results": {"notes": ["Through its 4 O, Pd shares edges with 2 Au, and corners with 8 Pt. Through its 6 O, Pt shares edges with 2 Pt and 4 Au, and corners with 4 Pd and 2 Pt (Pt–O–Pt 126°). Through its 8 O, Au shares edges with 2 Pd, 8 Pt and 2 Au.", "In its magnetic order, a distortion shifts atoms by up to 0.01 Å, which is averaged out in the structure that is given.", "It has no gap, as the valence and conduction bands overlap, by at least 0.21 eV.", "With spin–orbit coupling it has no gap, as the valence and conduction bands overlap by at least 0.13 eV. Without it there is none, as they overlap by at least 0.21 eV. The two overlaps come from different k-points, so a change in them needn't all be the coupling's."]}, "run_times": {"relaxation_and_ground_state": ["The learned potential PET-MAD, first guess at the structure, which DFT may not use (10 atoms): 15 s on 4 vCPUs (AMD EPYC).", "Our DFT code, r²SCAN single point, 16 runs: from 7 s (10 atoms, 150 k-points, light settings) to 25 s (20 atoms, 90 k-points, spin-polarised, light settings) on 4 vCPUs (AMD EPYC), summing to 3.5 min.", "Our DFT code, r²SCAN single point, 9 runs (spin-polarised): from 7 s (20 atoms, 75 k-points, light settings) to 65 s (40 atoms, 192 k-points) on 16 vCPUs (AMD EPYC), summing to 3.2 min.", "Our DFT code, r²SCAN relaxation, 3 runs (spin-polarised): from 12 s (10 atoms, 300 k-points, 6 steps) to 2.3 min (40 atoms, 192 k-points, 5 steps) on 16 vCPUs (AMD EPYC), summing to 3.1 min.", "Our DFT code, r²SCAN single point with band energies, 2 runs (40 atoms, 192 k-points, spin-polarised): 64 s (bands at 11 k-points) and 1.8 min (bands at 102 k-points) on 16 vCPUs (AMD EPYC).", "Our DFT code, r²SCAN single point with density of states (40 atoms, 45 k-points, 360-point k-mesh for the density of states, spin-polarised): 50 s on 16 vCPUs (AMD EPYC).", "Our DFT code, r²SCAN+SOC single point with density of states (40 atoms, 45 k-points, 360-point k-mesh for the density of states): 2.5 min on 16 vCPUs (AMD EPYC).", "Our DFT code, r²SCAN+SOC single point with band energies (40 atoms, 45 k-points, bands at 10 k-points): 70 s on 16 vCPUs (AMD EPYC).", "Together these used 3.9 vCPU-hours."]}}